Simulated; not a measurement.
{"guest": "Ag", "face": "IrSi(011)", "about": "Ag in place of Ir, from the face inwards. That bears on whether it gathers at the face of a growing film of IrSi, or is buried in it. The face was cut from the crystal with a = 5.56, b = 3.29, c = 6.27 Å, with Si outermost.", "method": "Plane-wave PAW DFT in VASP 6.6.1, with its usual datasets at 450 eV. rev-vdW-DF2 made the structures, from the proposals of the learned potential PET-MAD. RPBE, BEEF-vdW and r²SCAN+rVV10 are single points on those, with all lengths scaled to each one's own lattice. The face is an ideal one, in a small cell with no other defect, and energies are electronic unless they say otherwise. The slab is Ir32Si32, 10.3 Å thick with its lowest 20 atoms held, in a cell of 0.79 nm² by 24.1 Å. Its k-mesh is 3×3 for structures and 4×4 shifted for energies, which are extrapolated from a Gaussian smearing of 0.2 eV, and have a dipole correction. The slab's runs have no spin, and each state was tested for a magnet from one start in rev-vdW-DF2. Against rev-vdW-DF2's, lengths are +0.6% in RPBE, +0.3% in BEEF-vdW, -0.5% in r²SCAN+rVV10. The guest is counted from solid Ag, and the atom that it replaces from solid Ir, which needn't be in equilibrium with this compound.", "search": "One Ir atom was replaced in each of 3 of its planes. At each site, PET-MAD relaxed 32 starts up to 1.5 Å off the site, and DFT the lowest one or two that stayed within 2.4 Å of it and left the other atoms on theirs. Any structure in which whole planes of the film had slid was set aside, even if lower, since these values are for the unfaulted film. The guest may be lower between the atoms, on top of the face, or where a neighbour has filled the site, none of which is sought here, and nor is any barrier.", "known_errors": ["Our check against measurements, mostly quoted ones, had only lone atoms in pure metals, with no halogen and only two on a lattice site. It added the interstitials' zero-point energies. For the deepest H's energy against the enthalpy of solution in the bulk, in 14 cases (H), rev-vdW-DF2 was off by a mean 0.11 eV (24% of their mean size), and by 21% in the changes between them, which met our mark. The first figure is 42% in RPBE, 52% in BEEF-vdW and 23% in r²SCAN+rVV10. For the face's state against the deepest, beside the enthalpy of segregation, in 15 cases (C, S, Si and H), rev-vdW-DF2 was off by a mean 0.29 eV (23% of their mean size), and by 56% in the changes between them, which missed our mark. The first figure is 25% in RPBE, 25% in BEEF-vdW and 30% in r²SCAN+rVV10. Those on a lattice site were off by 0.70 eV (50%) and 0.75 eV (79%), against measurements that we had marked beforehand as weak.", "In random samples, the differences between a case's states and tops moved by a mean 0.01 eV (1% of their mean size) and at most 0.10 eV, in 174 cases, with two more k-points each way in rev-vdW-DF2. Lone atoms' formation energies then moved by a mean 0.01 eV (1% of their mean size) and at most 0.14 eV, in 171 cases. The Bader charges' grid wasn't tested.", "Our DFT code, a second code with its own datasets, differed on the energies between states and tops by a mean 0.02 eV (1% of their mean size) and at most 0.14 eV, in 122 cases, and in r²SCAN+rVV10 by a mean 0.02 eV (1% of their mean size) and at most 0.15 eV, in 122 cases. It didn't repeat the formation energies.", "On lattice sites, a larger slab moved those differences in rev-vdW-DF2 by a mean 0.11 eV (13% of their mean size) and at most 0.53 eV, in 18 cases, and the formation energies by a mean 0.09 eV (5% of their mean size) and at most 0.59 eV, in 20 cases.", "Between the atoms, a larger slab moved those differences in rev-vdW-DF2 by a mean 0.08 eV (4% of their mean size) and at most 0.37 eV, in 9 cases, and the formation energies by a mean 0.05 eV (4% of their mean size) and at most 0.20 eV, in 9 cases.", "With three times the starts, on the same potential, 1 of 119 states and 1 of 15 tops were new or over 0.05 eV lower."], "sites": [{"site_under_the_outermost_atoms_Å": 0.6, "the_guest_lies": "in the site", "formation_energy_eV": {"rev-vdW-DF2": 0.85, "RPBE": 1.04, "BEEF-vdW": 1.14, "r²SCAN+rVV10": 1.11, "range": "0.29 eV, 28% of their mean size", "signs": "agree"}, "energy_over_that_at_3.5_Å_eV": {"rev-vdW-DF2": -0.43, "RPBE": -0.41, "BEEF-vdW": -0.47, "r²SCAN+rVV10": -0.39, "range": "0.08 eV, 19% of their mean size", "signs": "agree"}, "in_rev-vdW-DF2": {"move_off_the_site_Å": 0.55, "height_over_the_clean_face's_outermost_atoms_Å": -0.05, "nearest_neighbours_Å": {"Si": [2.51, 2.56, 2.57, 2.71, 2.91], "Ir": [2.81, 2.9, 3.02]}, "bader_charge_e": -0.08, "largest_move_of_a_film_atom_Å": 0.27, "it_and_its_neighbours_Å": "Ag 0.00 0.00 -0.05; Si -2.42 -0.67 0.09; Si 0.97 -2.36 0.15; Si -0.22 2.09 -1.53; Si 2.22 -0.58 -1.49; Ir 2.10 1.71 -0.81; Ir -1.22 -2.54 -0.73; Si -0.41 -1.29 -2.63; Ir -2.46 1.60 -0.76"}}, {"site_under_the_outermost_atoms_Å": 0.8, "the_guest_lies": "in the site", "formation_energy_eV": {"rev-vdW-DF2": 0.77, "RPBE": 0.95, "BEEF-vdW": 1.06, "r²SCAN+rVV10": 0.96, "range": "0.29 eV, 31% of their mean size", "signs": "agree"}, "energy_over_that_at_3.5_Å_eV": {"rev-vdW-DF2": -0.52, "RPBE": -0.49, "BEEF-vdW": -0.56, "r²SCAN+rVV10": -0.54, "range": "0.07 eV, 13% of their mean size", "signs": "agree"}, "in_rev-vdW-DF2": {"move_off_the_site_Å": 0.64, "height_over_the_clean_face's_outermost_atoms_Å": -0.22, "nearest_neighbours_Å": {"Si": [2.54, 2.54, 2.55, 2.63, 3.06], "Ir": [2.78, 2.82, 2.96]}, "bader_charge_e": -0.09, "largest_move_of_a_film_atom_Å": 0.25, "it_and_its_neighbours_Å": "Ag 0.00 0.00 -0.22; Si 0.05 -2.51 0.14; Si -2.47 0.45 0.18; Si 2.15 0.42 -1.53; Si -1.00 2.05 -1.53; Ir 1.21 2.48 -0.61; Ir -2.12 -1.83 -0.51; Ir 2.29 -1.84 -0.61; Si -1.24 -1.36 -2.66"}}, {"site_under_the_outermost_atoms_Å": 3.5, "the_guest_lies": "in the site", "formation_energy_eV": {"rev-vdW-DF2": 1.29, "RPBE": 1.44, "BEEF-vdW": 1.62, "r²SCAN+rVV10": 1.5, "range": "0.33 eV, 23% of their mean size", "signs": "agree"}, "in_rev-vdW-DF2": {"move_off_the_site_Å": 0.18, "height_over_the_clean_face's_outermost_atoms_Å": -3.37, "nearest_neighbours_Å": {"Si": [2.52, 2.54, 2.59, 2.61, 2.66, 2.66], "Ir": [2.78, 2.81, 2.92, 2.98]}, "bader_charge_e": -0.16, "largest_move_of_a_film_atom_Å": 0.3, "it_and_its_neighbours_Å": "Ag 0.00 0.00 -3.37; Si -0.02 2.38 -2.54; Si 1.06 0.60 -5.61; Si 2.41 -0.43 -2.51; Si -2.30 -0.47 -4.51; Si 1.03 -2.17 -4.50; Si -0.92 -1.50 -1.38; Ir -1.23 -2.48 -3.62; Ir 2.13 1.82 -3.65; Ir -0.95 0.86 -0.74; Ir -2.32 1.85 -3.61"}}], "run_times": ["rev-vdW-DF2 single points on a crystal at several volumes in VASP, 3 runs (1 to 8 atoms): 347 to 931 s each on 16 vCPUs (AMD EPYC).", "RPBE single points on a crystal at several volumes in VASP, 3 runs (1 to 8 atoms): 27 to 225 s each on 16 vCPUs (AMD EPYC).", "BEEF-vdW single points on a crystal at several volumes in VASP, 3 runs (1 to 8 atoms): 226 to 875 s each on 16 vCPUs (AMD EPYC, Intel Xeon).", "r²SCAN+rVV10 single points on a crystal at several volumes in VASP, 3 runs (1 to 8 atoms): 80 to 589 s each on 16 vCPUs (AMD EPYC).", "a search with the learned potential PET-MAD, 4 runs (64 atoms): 49 to 78 s each on 16 vCPUs (AMD EPYC, Intel Xeon).", "rev-vdW-DF2 relaxation of a slab in VASP, with the learned potential PET-MAD choosing the steps, 5 runs (64 atoms): 1,144 to 1,707 s each on 16 vCPUs (AMD EPYC, Intel Xeon).", "rev-vdW-DF2 single point on a slab in VASP, with Bader's charges by critic2, 4 runs (64 atoms): 333 to 665 s each on 16 vCPUs (AMD EPYC, Intel Xeon).", "RPBE, BEEF-vdW and r²SCAN+rVV10 single points on a slab in VASP, 4 runs (64 atoms): 1,729 to 4,262 s each on 16 vCPUs (AMD EPYC).", "rev-vdW-DF2 test for spin in VASP, 4 runs (64 atoms): 1,189 to 1,515 s each on 16 vCPUs (AMD EPYC, Intel Xeon)."]}